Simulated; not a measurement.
{"formula": "Rb2NaMoF6", "space_group": "Fm-3m", "property": "a calculation that gave no result", "of": {"calculation": "magnetocrystalline anisotropy", "settings": {"functional": "r2SCAN", "self-consistent": false}}, "method": {"name": "magnetocrystalline anisotropy, for the crystal as relaxed in r²SCAN+U (U = 2.7 eV on Mo)", "program": "dft"}, "notes": ["The remaining notes are on the crystal's structure and ground state.", "The gap in r²SCAN+U may be too narrow, but a U on Mo or W can also open a gap in a crystal that is really a metal.", "r²SCAN+U can choose the wrong magnetic order, or give one to a crystal that really has none."], "caution": "The crystal's structure or ground state is in some doubt; see the notes after the results.", "structure": {"cell": {"a": 8.618}, "sites": [["Rb", "8c", 0.25, 0.25, 0.25], ["Na", "4a", 0, 0, 0], ["Mo", "4b", 0.5, 0.5, 0.5], ["F", "24e", 0.2607, 0, 0]], "relaxed_in": "r²SCAN+U (U = 2.7 eV on Mo)", "starting_structure": "a measured one from the Crystallography Open Database"}, "ground_state": {"method": "r²SCAN+U", "program": "dft", "energy_above_hull_meV_per_atom": 0, "magnetic_order": "ferromagnetic", "kind_of_order_is_decided_in_this_method": false}, "notes_on_the_results": {"notes": ["It gave no orbital moments. In r²SCAN the spin moments within atomic spheres are Mo 1.71, F 0.04 μB. This calculation leaves out the U, so its moments and gap differ from the ground state's. The net spin moment gives μ₀M = 0.22 T. Without spin–orbit coupling, and on a rough k-mesh, the gap is about 3.0 eV. The crystal and its order are cubic, so to second order in the coupling no direction is favoured. The fourth-order constant that is left isn't calculated. No orbital moments are given, since they come from second variation, which fails for this crystal. The finest k-mesh has 64 points, with a smearing of 0.05 eV.", "The remaining notes are on the crystal's structure and ground state.", "The magnetic order is undecided, since the lowest states are too close to rank with confidence.", "The gap depends on the order: in r²SCAN+U and on the same k-points, another state, with opposed spins and no net moment, has a gap that is 0.12 eV wider."]}, "run_times": {"this_calculation": ["r²SCAN single point with force-theorem magnetic anisotropy, stopped by an error (10 atoms, 4×4×4 k-mesh, spin-polarised): 9 s on 16 vCPUs (AMD EPYC).", "r²SCAN single point (10 atoms, 4×4×4 k-mesh, spin-polarised): 8 s on 4 vCPUs (AMD EPYC).", "Together these used 2.9 vCPU-minutes."]}}